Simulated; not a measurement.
{"material": "amorphous Al₀.₈Ta₀.₂O₁.₇ on monolayer WS₂", "family": "amorphous insulators on monolayer channels", "design": {"channel": "WS2", "host": "Al", "guest": "Ta", "share": 0.2, "nitrogen": 0}, "what": "one periodic stack of amorphous Al₀.₈Ta₀.₂O₁.₇ and monolayer WS₂, with two interfaces", "formula": "Al37Ta9W12H8O82S24", "method": "A stack is periodic, with one perfect trigonal prismatic sheet of 12 formula units between the two faces of a film of the insulator. The film was melted and quenched alone by the learned potential PET-MAD, with every mass set to 25 u, and four hydrogens on each face, which extra anions balance (two H₂O in an oxide). Restraints kept it within 21 Å, the anions apart, and each hydrogen on an anion near its face. That potential, with D3's dispersion, laid the sheet on the film and set the stack's height. Then r²SCAN+rVV10 relaxed its atoms for up to about eight steps at Γ, and r²SCAN at one other k-point lined up the sheet and the film's middle by the potentials at their atoms. The insulator's edges are medians over 6 cells of the glass alone, which PET-MAD quenched and r²SCAN relaxed. They are from PBE0 with 1/ε∞ of exact exchange, in one snapshot of PET-MAD's zero-point and 300 K vibrations. The sheet is cut from the 2H crystal, as r²SCAN+rVV10 relaxes that. Its edges are the free sheet's in HSE06, each moved as spin–orbit coupling moves r²SCAN's. The code is our DFT code, but for the crystal, the spin–orbit shifts and the glass's ε∞, which are VASP's.", "check_against_measurements": {"summary": "This method failed its check, against 20 barriers for holes by photoemission on MoS₂ and WS₂ of one or more layers. A change of insulator was 1.31 eV off (root mean square), where 0.5 was allowed and predicting no change gives 1.28. The values were 1.0 eV off, and the worst, one each of TiO₂ and ZnO, 2.5 eV. Three changes of channel on silica were 0.95 eV off, against 0.57. Six conduction edges by internal photoemission were from 0.4 eV too low to 1.4 eV too high. These figures are from before hydrogen was tethered to the anions in the melt. The channel's gap, which the barrier for electrons subtracts, is unchecked, as are the density, the permittivity and the bonds.", "properties": {}}, "caveats": ["The barriers rest on the dipoles of the film's faces, which the potential and the assumed amount of hydrogen set, and the standard errors leave that out. The potential feels no long-range field, and nothing keeps a film unpolarised. So a stack's barriers are for the film's middle, between faces whose own can differ by 2 eV. An insulator that is grown on a sheet may meet it quite differently, and its screening of the sheet's gap isn't included.", "A stack has a gap if r²SCAN gives it over 0.3 eV at its one k-point. The others are averaged in, and the mean is unsound if they are the majority.", "By our own rule, a cell is partly crystallised if its cations' strongest Bragg peak is over half a perfect crystal's. Glassy ones have 0.15 to 0.4 of it, and some lie between.", "The hybrid's gaps of these glasses can miss those of real films by about 2 eV either way. Silica's is 9.9 eV against a measured 8.9 (Afanas'ev and Stesmans, 2000).", "The quick quench leaves defects in some films, such as molecules of water, or silicon with under four anions."], "against_photoemission": "This very pair wasn't compared. In the check's Al₂O₃ on monolayer WS₂, the barrier for holes is 0.32 eV above one group's measured value. This design may miss by another amount.", "this_stack": {"electron_barrier_ev": 2.197, "hole_barrier_ev": 2.805, "r2scan_gap_at_one_k_point_ev": 2.47}, "mean_of_all_stacks": {"electron_barrier_ev": 1.822, "hole_barrier_ev": 3.184, "percent_with_a_gap": 100.0}, "partly_crystallised": false, "strongest_bragg_peak_of_the_cations": 0.248, "closest_pair_across_without_hydrogen": {"atoms": "S–O", "angstrom": 3.08}, "hydrogens_on_no_anion": 0, "oxygens_with_two_or_more_hydrogens": 1, "quench_ps": 13.8, "structure_from_learned_potential": {"lattice_angstrom": [[10.97, 0.0, 0.0], [-5.485, 9.5, 0.0], [0.0, 0.0, 24.954]], "sites_fractional": [["W", 0.1699, 0.6705, 0.0569], ["S", 0.8364, 0.3369, 0.9946], ["S", 0.8364, 0.3371, 0.1194], ["W", 0.3362, 0.0036, 0.057], ["S", 0.0027, 0.6687, 0.9941], ["S", 0.0033, 0.6707, 0.1193], ["W", 0.1701, 0.17, 0.0564], ["S", 0.8362, 0.8365, 0.994], ["S", 0.8391, 0.8394, 0.1178], ["W", 0.3361, 0.5028, 0.057], ["S", 0.0036, 0.1713, 0.9938], ["S", 0.0036, 0.1708, 0.1191], ["W", 0.5037, 0.8381, 0.0573], ["S", 0.1701, 0.5039, 0.9943], ["S", 0.1699, 0.5039, 0.1193], ["W", 0.5029, 0.337, 0.057], ["S", 0.1711, 0.0036, 0.9933], ["S", 0.1696, 0.0041, 0.1194], ["W", 0.6705, 0.6705, 0.0571], ["S", 0.3375, 0.3377, 0.994], ["S", 0.3361, 0.3366, 0.1195], ["W", 0.8366, 0.005, 0.0563], ["S", 0.504, 0.6709, 0.9954], ["S", 0.5029, 0.67, 0.1194], ["W", 0.6694, 0.1698, 0.0569], ["S", 0.3372, 0.837, 0.9946], ["S", 0.336, 0.837, 0.1198], ["W", 0.8363, 0.504, 0.0571], ["S", 0.5033, 0.1703, 0.9945], ["S", 0.5032, 0.1709, 0.1197], ["W", 0.005, 0.8374, 0.0561], ["S", 0.6697, 0.5046, 0.995], ["S", 0.6698, 0.504, 0.1197], ["W", 0.0035, 0.337, 0.0569], ["S", 0.6692, 0.0039, 0.9941], ["S", 0.6707, 0.0045, 0.1196], ["O", 0.1539, 0.3119, 0.514], ["Al", 0.4655, 0.2498, 0.283], ["O", 0.4154, 0.796, 0.5987], ["O", 0.8865, 0.5238, 0.5518], ["O", 0.0722, 0.4667, 0.6627], ["O", 0.2032, 0.7327, 0.6847], ["O", 0.528, 0.2705, 0.7936], ["Ta", 0.8107, 0.6388, 0.3992], ["Al", 0.5771, 0.4366, 0.5027], ["Al", 0.3466, 0.2591, 0.815], ["O", 0.9044, 0.0842, 0.5678], ["Al", 0.9459, 0.9436, 0.5831], ["Al", 0.7292, 0.813, 0.7597], ["O", 0.8581, 0.308, 0.4768], ["O", 0.6344, 0.6305, 0.4008], ["Ta", 0.266, 0.4486, 0.4642], ["O", 0.1727, 0.0604, 0.4306], ["O", 0.4764, 0.5567, 0.3047], ["O", 0.3165, 0.5786, 0.68], ["O", 0.1733, 0.2358, 0.8329], ["Al", 0.7423, 0.0457, 0.3221], ["O", 0.4856, 0.8725, 0.7087], ["O", 0.307, 0.1655, 0.2502], ["O", 0.0572, 0.9502, 0.8495], ["Al", 0.0368, 0.3482, 0.2938], ["Al", 0.6501, 0.6769, 0.5826], ["Ta", 0.502, 0.8423, 0.5195], ["Al", 0.522, 0.6817, 0.4252], ["O", 0.2721, 0.1719, 0.7539], ["O", 0.2707, 0.9278, 0.7749], ["O", 0.6146, 0.298, 0.5184], ["O", 0.6769, 0.055, 0.6288], ["Ta", 0.9063, 0.6209, 0.731], ["O", 0.0675, 0.0591, 0.3309], ["O", 0.4877, 0.4281, 0.7159], ["O", 0.0242, 0.814, 0.7292], ["O", 0.6031, 0.9422, 0.2817], ["Al", 0.156, 0.6285, 0.8294], ["O", 0.1942, 0.3438, 0.2973], ["Al", 0.016, 0.1393, 0.5103], ["O", 0.6512, 0.898, 0.8011], ["Al", 0.6342, 0.2533, 0.7383], ["Al", 0.4782, 0.7896, 0.7711], ["O", 0.3276, 0.0466, 0.5183], ["O", 0.2499, 0.3006, 0.6571], ["Al", 0.5577, 0.2132, 0.8579], ["Al", 0.886, 0.6683, 0.5242], ["Al", 0.3351, 0.2231, 0.4161], ["O", 0.8085, 0.9642, 0.3639], ["Al", 0.9937, 0.0065, 0.3931], ["O", 0.8626, 0.3158, 0.5926], ["O", 0.3233, 0.7898, 0.4957], ["O", 0.586, 0.4101, 0.2502], ["O", 0.9178, 0.9714, 0.7649], ["O", 0.7406, 0.4381, 0.7489], ["Al", 0.2592, 0.6658, 0.631], ["O", 0.4764, 0.1717, 0.4242], ["O", 0.9173, 0.1635, 0.8291], ["O", 0.0029, 0.3766, 0.3599], ["Al", 0.123, 0.3401, 0.6826], ["O", 0.9033, 0.5751, 0.6603], ["O", 0.6512, 0.3673, 0.8935], ["O", 0.027, 0.4455, 0.2423], ["Al", 0.3315, 0.4367, 0.3468], ["O", 0.5599, 0.1842, 0.3125], ["O", 0.5303, 0.2279, 0.6825], ["Ta", 0.3511, 0.2137, 0.6861], ["O", 0.4205, 0.3716, 0.464], ["O", 0.7932, 0.6245, 0.322], ["O", 0.2186, 0.3218, 0.4061], ["Al", 0.6048, 0.4754, 0.7724], ["O", 0.5708, 0.5102, 0.5612], ["O", 0.4707, 0.4437, 0.8241], ["Ta", 0.9349, 0.4289, 0.4169], ["O", 0.7431, 0.8944, 0.6936], ["O", 0.9796, 0.6162, 0.4137], ["O", 0.7515, 0.3944, 0.3918], ["O", 0.0579, 0.0078, 0.528], ["O", 0.0664, 0.7714, 0.5041], ["O", 0.8356, 0.7606, 0.5678], ["O", 0.6164, 0.0968, 0.8587], ["O", 0.3607, 0.574, 0.3935], ["Al", 0.0127, 0.0695, 0.8205], ["O", 0.7584, 0.6622, 0.766], ["Al", 0.9275, 0.0117, 0.6958], ["O", 0.3746, 0.2862, 0.3446], ["O", 0.7041, 0.1174, 0.3841], ["O", 0.0372, 0.5848, 0.771], ["Al", 0.0819, 0.3313, 0.8182], ["O", 0.9587, 0.1807, 0.6744], ["Al", 0.1648, 0.9639, 0.4907], ["O", 0.129, 0.5217, 0.4649], ["Al", 0.4911, 0.1282, 0.493], ["O", 0.2977, 0.6829, 0.7838], ["O", 0.3999, 0.6071, 0.8748], ["O", 0.4352, 0.6233, 0.4909], ["Al", 0.1502, 0.6653, 0.509], ["O", 0.9255, 0.0804, 0.4494], ["O", 0.8773, 0.1816, 0.2805], ["O", 0.2649, 0.0259, 0.6653], ["O", 0.7193, 0.1657, 0.7539], ["Al", 0.1784, 0.5782, 0.7267], ["O", 0.1168, 0.4719, 0.8586], ["Ta", 0.6412, 0.5854, 0.2764], ["Al", 0.7281, 0.086, 0.8119], ["O", 0.9958, 0.9582, 0.6471], ["Al", 0.4662, 0.566, 0.6951], ["O", 0.1397, 0.61, 0.577], ["O", 0.9207, 0.8253, 0.4127], ["O", 0.1345, 0.3957, 0.7515], ["O", 0.539, 0.675, 0.7522], ["O", 0.3595, 0.1298, 0.8647], ["Ta", 0.5833, 0.8714, 0.6491], ["Al", 0.8544, 0.1647, 0.6169], ["O", 0.5747, 0.6752, 0.6444], ["Al", 0.1987, 0.8823, 0.7073], ["O", 0.6419, 0.8299, 0.5642], ["Al", 0.7887, 0.3433, 0.5337], ["O", 0.7015, 0.7236, 0.2244], ["O", 0.6063, 0.8583, 0.4483], ["Al", 0.9707, 0.4997, 0.6129], ["O", 0.7515, 0.5715, 0.476], ["Al", 0.6154, 0.2161, 0.3773], ["Al", 0.7543, 0.0134, 0.4232], ["Ta", 0.2194, 0.9418, 0.8426], ["O", 0.581, 0.0351, 0.5095], ["Al", 0.2057, 0.1839, 0.2979], ["O", 0.1825, 0.7698, 0.8706], ["H", 0.535, 0.9724, 0.2785], ["H", 0.7619, 0.7742, 0.1943], ["H", 0.1083, 0.5137, 0.2232], ["H", 0.8385, 0.1866, 0.2464], ["H", 0.7301, 0.3748, 0.9129], ["H", 0.297, 0.5472, 0.8789], ["H", 0.439, 0.6324, 0.9106], ["H", 0.4494, 0.5124, 0.8417]]}, "structure_after_r2scan": {"lattice_angstrom": [[10.97, 0.0, 0.0], [-5.485, 9.5, 0.0], [0.0, 0.0, 24.954]], "sites_fractional": [["W", 0.1903, 0.6968, 0.0555], ["S", 0.8567, 0.3632, 0.9926], ["S", 0.8567, 0.3631, 0.1184], ["W", 0.3565, 0.0297, 0.0559], ["S", 0.0231, 0.696, 0.9925], ["S", 0.0234, 0.6965, 0.1184], ["W", 0.1902, 0.1964, 0.0553], ["S", 0.8569, 0.8636, 0.9927], ["S", 0.8585, 0.8648, 0.1177], ["W", 0.3563, 0.5294, 0.0555], ["S", 0.0236, 0.1969, 0.9923], ["S", 0.0241, 0.1973, 0.1184], ["W", 0.5236, 0.8643, 0.0557], ["S", 0.1903, 0.5304, 0.9926], ["S", 0.1901, 0.5299, 0.1184], ["W", 0.5234, 0.3634, 0.0556], ["S", 0.1904, 0.0294, 0.9923], ["S", 0.1898, 0.03, 0.1185], ["W", 0.6904, 0.6965, 0.0558], ["S", 0.3571, 0.3632, 0.9923], ["S", 0.3564, 0.3628, 0.1185], ["W", 0.8569, 0.031, 0.0554], ["S", 0.5242, 0.6974, 0.9935], ["S", 0.5226, 0.6965, 0.1182], ["W", 0.6899, 0.1964, 0.0555], ["S", 0.3571, 0.8638, 0.9926], ["S", 0.3567, 0.8632, 0.1187], ["W", 0.8564, 0.5299, 0.0555], ["S", 0.5225, 0.1958, 0.993], ["S", 0.5234, 0.1967, 0.1187], ["W", 0.0243, 0.8633, 0.0552], ["S", 0.6897, 0.5307, 0.9928], ["S", 0.6901, 0.5296, 0.1185], ["W", 0.0236, 0.3635, 0.0554], ["S", 0.6902, 0.0302, 0.9925], ["S", 0.6904, 0.0306, 0.1186], ["O", 0.1486, 0.3024, 0.5135], ["Al", 0.4611, 0.2434, 0.2815], ["O", 0.4116, 0.7905, 0.5993], ["O", 0.8822, 0.5152, 0.5516], ["O", 0.0619, 0.4566, 0.6651], ["O", 0.1952, 0.7263, 0.6852], ["O", 0.5226, 0.2637, 0.7933], ["Ta", 0.8035, 0.6288, 0.3989], ["Al", 0.5712, 0.4291, 0.5028], ["Al", 0.3409, 0.2523, 0.8163], ["O", 0.8984, 0.0764, 0.5679], ["Al", 0.9384, 0.9343, 0.583], ["Al", 0.722, 0.8048, 0.7611], ["O", 0.8513, 0.298, 0.4774], ["O", 0.6275, 0.6205, 0.4013], ["Ta", 0.2615, 0.4394, 0.4639], ["O", 0.1663, 0.0516, 0.4307], ["O", 0.4745, 0.5486, 0.3049], ["O", 0.3116, 0.577, 0.6806], ["O", 0.168, 0.2294, 0.8341], ["Al", 0.7384, 0.0394, 0.3216], ["O", 0.4801, 0.87, 0.711], ["O", 0.3019, 0.1603, 0.2493], ["O", 0.0543, 0.9445, 0.8502], ["Al", 0.0319, 0.3435, 0.2943], ["Al", 0.6431, 0.6681, 0.583], ["Ta", 0.4976, 0.8354, 0.5195], ["Al", 0.516, 0.6741, 0.425], ["O", 0.2658, 0.1654, 0.7552], ["O", 0.2655, 0.922, 0.7761], ["O", 0.6085, 0.2903, 0.5184], ["O", 0.6697, 0.0431, 0.629], ["Ta", 0.8995, 0.6135, 0.7311], ["O", 0.0648, 0.0513, 0.3308], ["O", 0.4817, 0.4217, 0.7168], ["O", 0.017, 0.807, 0.7311], ["O", 0.5997, 0.9361, 0.2812], ["Al", 0.149, 0.6214, 0.8302], ["O", 0.189, 0.3373, 0.2974], ["Al", 0.0094, 0.1305, 0.5102], ["O", 0.6448, 0.8906, 0.8023], ["Al", 0.6287, 0.2455, 0.7383], ["Al", 0.4711, 0.7826, 0.7727], ["O", 0.322, 0.0392, 0.5178], ["O", 0.2422, 0.2956, 0.6593], ["Al", 0.5554, 0.2095, 0.8577], ["Al", 0.8806, 0.6599, 0.5244], ["Al", 0.3283, 0.2143, 0.4157], ["O", 0.8044, 0.9578, 0.3634], ["Al", 0.9879, 0.9974, 0.3924], ["O", 0.8546, 0.3067, 0.5937], ["O", 0.3173, 0.7799, 0.4972], ["O", 0.5823, 0.403, 0.2484], ["O", 0.9111, 0.964, 0.766], ["O", 0.7357, 0.4304, 0.7488], ["Al", 0.255, 0.663, 0.6315], ["O", 0.4704, 0.1633, 0.4237], ["O", 0.9117, 0.1559, 0.8303], ["O", 0.9983, 0.3684, 0.3609], ["Al", 0.1113, 0.3293, 0.6845], ["O", 0.8966, 0.5694, 0.66], ["O", 0.6598, 0.371, 0.8878], ["O", 0.0253, 0.4472, 0.2448], ["Al", 0.3277, 0.4296, 0.3466], ["O", 0.5547, 0.1781, 0.3118], ["O", 0.5235, 0.2208, 0.683], ["Ta", 0.3446, 0.2079, 0.6872], ["O", 0.4149, 0.3628, 0.4637], ["O", 0.7849, 0.6141, 0.3217], ["O", 0.214, 0.3131, 0.4057], ["Al", 0.5994, 0.4659, 0.7733], ["O", 0.5626, 0.5011, 0.5614], ["O", 0.4663, 0.4367, 0.8252], ["Ta", 0.9292, 0.4202, 0.4178], ["O", 0.7367, 0.8845, 0.6947], ["O", 0.9727, 0.607, 0.4154], ["O", 0.7455, 0.3861, 0.3922], ["O", 0.0514, 0.999, 0.5282], ["O", 0.0611, 0.7636, 0.5047], ["O", 0.829, 0.7509, 0.5681], ["O", 0.6093, 0.0891, 0.8591], ["O", 0.3548, 0.5662, 0.3932], ["Al", 0.0079, 0.0626, 0.8214], ["O", 0.7508, 0.6538, 0.7664], ["Al", 0.9209, 0.0011, 0.6967], ["O", 0.3695, 0.2784, 0.344], ["O", 0.699, 0.1099, 0.3836], ["O", 0.0302, 0.5774, 0.7717], ["Al", 0.0762, 0.3245, 0.8199], ["O", 0.9493, 0.1695, 0.6752], ["Al", 0.1586, 0.9554, 0.4909], ["O", 0.1236, 0.5131, 0.4655], ["Al", 0.4855, 0.1205, 0.4927], ["O", 0.2901, 0.6756, 0.7843], ["O", 0.3986, 0.6053, 0.8741], ["O", 0.4298, 0.6154, 0.4903], ["Al", 0.1435, 0.6558, 0.5099], ["O", 0.9194, 0.0702, 0.4493], ["O", 0.8731, 0.177, 0.2802], ["O", 0.2578, 0.0194, 0.6671], ["O", 0.7153, 0.1598, 0.7547], ["Al", 0.1709, 0.5707, 0.7272], ["O", 0.1114, 0.4658, 0.8599], ["Ta", 0.6371, 0.578, 0.2744], ["Al", 0.7229, 0.0792, 0.8128], ["O", 0.988, 0.9485, 0.6471], ["Al", 0.4578, 0.5579, 0.6957], ["O", 0.1337, 0.6008, 0.5783], ["O", 0.9147, 0.8157, 0.4117], ["O", 0.1282, 0.3882, 0.7529], ["O", 0.5317, 0.6693, 0.7522], ["O", 0.3578, 0.1264, 0.8657], ["Ta", 0.5749, 0.8618, 0.6519], ["Al", 0.8467, 0.1547, 0.6174], ["O", 0.568, 0.6674, 0.6449], ["Al", 0.191, 0.8755, 0.7088], ["O", 0.636, 0.8198, 0.5629], ["Al", 0.7821, 0.3342, 0.5343], ["O", 0.6945, 0.7186, 0.2227], ["O", 0.5996, 0.8509, 0.4474], ["Al", 0.9641, 0.4911, 0.614], ["O", 0.7451, 0.5637, 0.4765], ["Al", 0.6097, 0.2082, 0.3768], ["Al", 0.749, 0.0056, 0.4227], ["Ta", 0.2169, 0.9365, 0.8441], ["O", 0.5764, 0.0284, 0.5092], ["Al", 0.2007, 0.1777, 0.2973], ["O", 0.1789, 0.7637, 0.8715], ["H", 0.5316, 0.9663, 0.2772], ["H", 0.7716, 0.7796, 0.1994], ["H", 0.1063, 0.529, 0.2312], ["H", 0.8347, 0.1771, 0.2454], ["H", 0.7401, 0.382, 0.9074], ["H", 0.2968, 0.5454, 0.8807], ["H", 0.4434, 0.6348, 0.9089], ["H", 0.445, 0.5068, 0.8413]]}, "definitions": "The barrier for holes is the channel's valence edge less the insulator's, and that for electrons is the insulator's conduction edge less the channel's. By our own rule, the glass's valence edge passes over one filled level for every 20 anions, which in oxides usually puts it 0.2 to 0.7 eV under the highest, and with nitrogen can put it further. Its conduction edge passes over up to as many empty levels that are spread over fewer than ten atoms.", "run_times": ["r²SCAN and HSE06 on the channel in our DFT code, 2 runs (3 to 12 atoms): 22 to 28 s each on 16 vCPUs (AMD EPYC, Intel Xeon).", "melt, quench and vibrations of the glass with PET-MAD, 6 runs (119 atoms): 1,177 to 2,408 s each on 4 vCPUs (AMD EPYC, Intel Xeon).", "r²SCAN relaxation of the glass in our DFT code, 6 runs (119 atoms): 113 to 443 s each on 16 vCPUs (AMD EPYC, Intel Xeon).", "levels of the glass in our DFT code, once with HSE06 and twice with dielectric-dependent PBE0, 6 runs (119 atoms): 193 to 352 s each on 16 vCPUs (AMD EPYC, Intel Xeon).", "melt and quench of the film with PET-MAD, 16 runs (136 atoms): 1,854 to 2,427 s each on 4 vCPUs (AMD EPYC).", "relaxation of the sheet on the film with PET-MAD and D3, 16 runs (172 atoms): 475 to 859 s each on 4 vCPUs (AMD EPYC).", "r²SCAN+rVV10 relaxation of the stack in our DFT code, 16 runs (172 atoms): 51 to 138 s each on 16 vCPUs (AMD EPYC, Intel Xeon)."]}